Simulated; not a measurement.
{"formula": "Zr3Ni12Al", "space_group": "P4/mmm", "property": "plasma frequency and Fermi velocity", "method": {"name": "r²SCAN", "program": "The DFT code and BoltzTraP2 26.3.1", "known_error": "In our tests on 28 metals, its plasma frequencies missed the measured ones by 13% in the median and were mostly too high, most of all in the magnets Fe and FeSn, at 1.7 and 2.6 times the measured."}, "notes": ["BoltzTraP2 interpolated the bands from 670 irreducible k-points. The sums over the Fermi surface are at 300 K, without spin–orbit coupling. The plasma frequency is Drude's, unscreened. All electrons are taken to have one mean free path λ, which isn't calculated. Correlations that make electrons heavier are left out.", "These are the figures of the magnetic order that is given, and can change much with that order."], "caution": "The crystal's structure or ground state is in some doubt; see the notes after the results.", "structure": {"cell": {"a": 3.689, "c": 14.5}, "sites": [["Zr", "1a", 0, 0, 0], ["Zr", "2g", 0, 0, 0.2595], ["Ni", "1c", 0.5, 0.5, 0], ["Ni", "1d", 0.5, 0.5, 0.5], ["Ni", "2h", 0.5, 0.5, 0.2562], ["Ni", "4i", 0, 0.5, 0.1284], ["Ni", "4i", 0, 0.5, 0.3861], ["Al", "1b", 0, 0, 0.5]], "relaxed_in": "r²SCAN", "starting_structure": "a calculated one from the Alexandria database"}, "values": {"plasma_frequency_eV": 2.07, "rms_fermi_velocity_1e5_m_per_s": 2.3, "resistivity_times_mean_free_path_1e-16_ohm_m2": 37.4, "lowest_plasma_frequency_eV": 1.49, "highest_plasma_frequency_eV": 2.31, "resistivity_times_mean_free_path_along_best_axis_1e-16_ohm_m2": 30.7, "resistivity_times_mean_free_path_along_worst_axis_1e-16_ohm_m2": 66.5, "spin_polarisation_of_current_percent": 14}, "ground_state": {"method": "r²SCAN", "program": "dft", "energy_above_hull_meV_per_atom": 20, "magnetic_order": "ferromagnetic", "kind_of_order_is_decided_in_this_method": false}, "notes_on_the_results": {"notes": ["The plasma frequency is 2.31 eV in the ab plane and 1.49 along c, with a root mean square of 2.07.", "The resistivity times λ is 30.7 × 10⁻¹⁶ Ω m² in the ab plane and 66.5 along c, with a harmonic mean of 37.4.", "The mean plasma frequency is 1.56 eV for the majority spin and 1.36 eV for the minority spin, which add in squares. In these sums the two spins have 0.06 and 0.32 states per eV and atom, with root-mean-square velocities of 4.39 and 1.64 × 10⁵ m/s. With one relaxation time, the current's spin polarisation is 14%, in favour of the majority spin.", "The remaining notes are on the crystal's structure and ground state.", "The magnetic order is undecided, since the lowest states are too close to rank with confidence. DFT often gives a metal weak moments that the real one lacks, so this one's may not be real."]}, "run_times": {"this_property": ["r²SCAN single point with band energies, 12 runs (16 atoms, 1,176 k-points, spin-polarised): from 78 s to 2.6 min (both of those: bands at 160 k-points) on 16 vCPUs (Intel Xeon), summing to 23 min.", "BoltzTraP2, band interpolation and Boltzmann transport, 4 runs (16 atoms, 24 bands): from 8 s (56 irreducible k-points) to 12 s (670 irreducible k-points) on 4 vCPUs (Intel Xeon), summing to 38 s.", "Together these used 6.1 vCPU-hours."]}}